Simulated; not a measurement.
{"formula": "EuMn2O3", "space_group": "P-3m1", "property": "magnetic ordering temperature, exchange couplings and magnons", "method": {"name": "r²SCAN+U (U = 5.4 eV on Eu and 1.7 eV on Mn) linear response, with a classical Monte Carlo", "program": "The DFT code and UppASD 6.0.2"}, "notes": ["The spins are turned slightly, with all the electrons free to relax, and the energy is mapped on E = −Σ J e·e over pairs of unit vectors, so a positive J favours parallel spins.", "The magnons are from linear spin-wave theory without anisotropy.", "The Curie–Weiss temperature is much rougher than an ordering temperature, and can have the wrong sign where couplings compete.", "A coupling's neighbours are the number of such pairs that an atom of its first site has, on average.", "An element's sites are numbered as they come in the structure.", "The remaining notes are on the crystal's structure and ground state.", "r²SCAN can make the volume of a compound of divalent Eu 5% too small.", "r²SCAN+U can choose the wrong magnetic order, or give one to a crystal that really has none."], "caution": "The crystal's structure or ground state is in some doubt; see the notes after the results.", "structure": {"cell": {"a": 3.3, "c": 7.956}, "sites": [["Eu", "1a", 0, 0, 0], ["Mn", "2d", "1/3", "2/3", 0.3469], ["O", "1b", 0, 0, 0.5], ["O", "2d", "1/3", "2/3", 0.807]], "relaxed_in": "r²SCAN+U (U = 1.7 eV on Mn)", "starting_structure": "a calculated one from the Open Quantum Materials Database"}, "values": {"neel_temperature_K": 155, "mean_field_temperature_K": 207, "curie_weiss_temperature_K": -92, "model_keeps_the_order": true, "magnon_bandwidth_meV": 23, "fastest_magnon_speed_km_per_s": 4.1, "mean_spins_with_what_they_induce_μB": {"Eu": 6.97, "Mn": 4.96}, "chief_couplings": [{"pair": "Mn–Mn", "distance_Å": 3.09, "neighbours": 3, "spins": "opposed", "J_meV": -7.92}, {"pair": "Mn–Mn", "distance_Å": 3.3, "neighbours": 6, "spins": "parallel", "J_meV": -1.03}, {"pair": "Mn–Mn", "distance_Å": 4.52, "neighbours": 3, "spins": "opposed", "J_meV": -4.96}, {"pair": "Eu–Eu", "distance_Å": 3.3, "neighbours": 6, "spins": "parallel", "J_meV": 6.08}, {"pair": "Eu–Mn", "distance_Å": 3.35, "neighbours": 6, "spins": "opposed", "J_meV": -5.52}, {"pair": "Eu–Mn", "distance_Å": 4.71, "neighbours": 6, "spins": "opposed", "J_meV": 1.28}]}, "ground_state": {"method": "r²SCAN+U", "program": "dft", "energy_above_hull_meV_per_atom": 100, "magnetic_order": "antiferromagnetic"}, "notes_on_the_results": {"notes": ["Europium's couplings are weak, so they can be sensitive to the PAW data, to the U, and to the orbitals on which that acts, which here are orthogonalised pseudo-atomic ones.", "In this calculation it is an insulator. The moment on O2 (0.16 μB) counts as induced, and not as a spin. Induced moments are by Hirshfeld's partitioning.", "All of one atom's couplings add up to: Eu +63.1, Mn +45.9 meV. In such a sum each counts as positive where it favours this order. The model fades them out between 7 and 14 Å, and each sum is of the faded ones, though the chief couplings are given whole. In the model, parallel spins lie 44 meV per spin above this order, with the structure held.", "In the model this order is stable against every small turn, so no spiral, canting or other order lies lower.", "The response is on a k-mesh of 162 points, with a smearing of 0.05 eV.", "The remaining notes are on the crystal's structure and ground state.", "Another structure of this formula, one built by analogy in space group Immm, lies 33 meV per atom below the crystal.", "The lowest calculated mixture of competing phases rests on the fitted energy of Mn, with which that metal's compounds are usually off by 0.1 eV for each of its atoms, and seldom by over 0.3. Alloys and other metal-rich compounds of Mn are left out in r²SCAN+U, and one of them might lower the mixture.", "r²SCAN puts europium's filled 4f states too high, which often closes a gap. In that functional the crystal's electrons nearly fill whole bands, so the real one may well be a semiconductor."]}, "run_times": {"this_property": ["r²SCAN+U single point (12 atoms, 144 k-points, spin-polarised, light settings): 15 s on 4 vCPUs (Intel Xeon).", "r²SCAN+U single point with exchange couplings (12 atoms, 162 k-points, spin-polarised): 9.1 min on 4 vCPUs (Intel Xeon).", "UppASD, classical Heisenberg Monte Carlo temperature scan with the model's ground state and spin waves (6 spins and 1,344 couplings per cell, supercells of some thousands of spins): 6.3 min on 2 vCPUs (AMD EPYC).", "Together these used 50 vCPU-minutes."]}}